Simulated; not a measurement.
{"material": "amorphous SiO₂/largely crystalline HfO₂ with an oxide layer of 75% Sc and 25% C", "family": "dipole layers between amorphous silica and largely crystalline hafnia", "design": {"dopant": "Sc", "codopant": "C", "share": 25}, "added_cations_1e14_per_cm2": {"C": 1.81, "Sc": 5.44}, "method": "Learned potentials made this structure. NEP89 quenched the two films, and PET-MAD relaxed them, and then, with every mass set to 25 u, melted the middle of the stack at 5000 K, held it at 3200 K for 4.5 ps, cooled it to 1400 K in 9 ps and then to 100 K, and relaxed it. r²SCAN at 500 eV (PAW, Γ point, dipole correction) then relaxed it for up to 12 steps, towards 0.12 eV/Å. Atoms tagged 0 stayed where the potentials put them, and those tagged 2 moved as one body. The undoped stacks' and crystalline oxides' values were calculated beforehand in the DFT code, with the same PAW files. A threshold shift is the vacuum step of a blank, which is the same stack with a layer of HfO₂, less this stack's. In trials with C alone, no chain of bonds joined the silica to the hafnia in 12 of 16 cells. The shift of such a cell is that of two separate faces with the oxide between them, and not of a bonded gate stack. About half of the carbon was free CO₂.", "check_against_measurements": "This method missed its check: for six elements, differences between mean shifts were 0.32 V off, where 0.25 was allowed and predicting no change gives 0.44. That supports a large change's direction, and not its size. The other quantities are unchecked. No measured shift was compared for C. Measured with Sc alone, in other stacks: −0.05 V for a whole film of its oxide, with fixed charge taken out (Adachi et al., ECS Transactions 11(4), 157, 2007).", "limits": "There is no silicon channel, gate metal or fixed charge, and the layer was put at the interface by hand. The potentials have no explicit long-range electrostatics. PET-MAD's energies favour large dipoles more than r²SCAN's do, so it probably exaggerates differences between layers. The slab's free faces can set its gap. The melt's height is fixed by an assumed volume for each oxide, which the added thickness mostly repeats.", "note": "This is one small glass. Its step scatters from glass to glass by 0.6 to 1.2 V, depending on the layer, so only the mean of many is a prediction. A state's shares are as the DFT code divides it among the atoms, and another division would give other shares.", "zero_of_the_shifts": "The blank only adds HfO₂ to HfO₂, which should shift nothing, yet its vacuum step lies 0.26 ± 0.05 V from that of the stack with no layer, for an unknown cause. So the zero of these shifts is unsure by about that much, and those from the blank were mostly more negative than the measured ones. This layer's mean shift is negative from the blank and positive from the stack with no layer, so the calculation doesn't show which way it moves a threshold.", "threshold_shift_of_all_cells_V": {"mean": -0.112, "standard_error": 0.085, "cells": 128, "mean_from_the_stack_with_no_layer": 0.152}, "r2SCAN": {"vacuum_step_hafnia_less_silica_eV": -1.832, "slab_gap_eV": 4.188, "highest_filled_state_shares": {"O": 0.92, "Si": 0.01, "Hf": 0.0, "Sc": 0.04, "C": 0.02}, "lowest_empty_state_shares": {"O": 0.38, "Si": 0.0, "Hf": 0.62, "Sc": 0.0, "C": 0.0}, "threshold_shift_V": 0.778, "largest_force_left_eV_per_angstrom": 0.099, "dopants": {"C": {"effective_coordination_number": 2.91, "oxygen_bond_angstrom": 1.28, "share_of_its_oxygens_on_Si": 0.0, "share_of_its_oxygens_on_Hf": 0.5}, "Sc": {"effective_coordination_number": 4.89, "oxygen_bond_angstrom": 2.073, "share_of_its_oxygens_on_Si": 0.5, "share_of_its_oxygens_on_Hf": 0.3}}, "Si_O_Si_bridges": 41, "oxygens_on_one_Si": 14, "O_O_bonds": 0}, "structure_from_the_learned_potentials": {"cell_angstrom": [10.5, 10.5, 29.0], "elements": "O Si O O O Si Si Si Si O O Si O O Si O O Si O O O Si O O O O O Si Si Si O O O O O Si O Si O Si O O O Si Si O O O Si Si O O Si O Si O O O O O O Si O O Si O O O O O O Si Hf O O Hf O Hf O Hf O O Hf O Hf O O O O O Hf Hf Hf O O Hf O O O Hf O Hf O Hf O O O O Hf Hf Hf Hf O Hf O O O Hf O O O O O Hf O Hf O O O O Hf O O O O Hf O O O O O Hf O O Sc Sc C O Sc Sc Sc O O O O O O O C Sc O O O O O", "tags": "000101101000011110101101111000110100010111000001100111101000011001010111222211211122221111112221221122221111221112222112212122111112211121222211111111111111111111111", "positions_angstrom": [[9.705, 2.914, 5.237], [5.353, 4.503, 6.648], [2.316, 9.972, 5.762], [6.476, 6.21, 9.905], [0.91, 6.389, 7.578], [2.036, 7.291, 15.006], [5.705, 10.396, 11.444], [0.956, 6.766, 5.978], [4.647, 8.326, 16.393], [6.154, 0.969, 7.843], [7.594, 1.298, 5.675], [10.492, 2.656, 8.388], [0.578, 3.699, 7.292], [6.529, 9.389, 12.407], [6.305, 4.688, 9.372], [1.814, 6.898, 10.261], [2.385, 10.025, 10.044], [9.18, 1.547, 6.014], [5.507, 9.947, 9.892], [6.654, 5.392, 6.269], [0.735, 4.88, 11.565], [2.853, 9.905, 11.615], [1.204, 1.643, 8.765], [1.58, 0.091, 12.401], [9.327, 8.994, 15.656], [6.258, 3.691, 10.61], [9.299, 6.019, 9.965], [7.882, 5.614, 7.274], [3.874, 9.891, 6.298], [2.011, 6.292, 8.763], [3.015, 6.478, 14.048], [7.945, 8.038, 10.782], [5.508, 2.968, 6.131], [5.469, 6.934, 16.606], [10.183, 0.298, 5.664], [0.75, 9.684, 6.227], [4.953, 0.424, 5.596], [7.345, 7.956, 12.336], [9.308, 1.839, 7.612], [2.114, 5.346, 10.864], [10.389, 10.488, 10.41], [4.946, 3.102, 13.249], [0.666, 5.363, 5.155], [6.073, 1.426, 6.278], [3.725, 6.947, 6.461], [9.153, 5.271, 6.43], [5.13, 4.514, 8.269], [2.14, 4.739, 9.322], [9.801, 4.719, 10.81], [10.303, 4.247, 5.971], [4.221, 5.457, 6.003], [9.871, 3.392, 9.772], [1.085, 0.059, 9.232], [9.738, 10.06, 13.276], [7.942, 6.904, 9.625], [3.804, 10.355, 7.863], [8.737, 4.461, 12.02], [2.442, 7.147, 5.525], [4.506, 8.368, 6.224], [0.769, 9.697, 7.861], [0.193, 8.203, 5.761], [9.808, 8.652, 14.155], [6.406, 1.333, 11.466], [7.91, 7.113, 7.925], [4.909, 0.551, 8.812], [3.403, 8.467, 12.02], [7.689, 4.542, 8.495], [4.264, 1.816, 9.54], [3.37, 6.848, 8.057], [4.18, 0.366, 11.937], [8.663, 7.78, 13.344], [0.021, 0.352, 12.014], [0.88, 6.532, 23.406], [0.872, 2.529, 21.838], [0.88, 5.055, 22.022], [4.378, 1.278, 23.419], [8.202, 6.588, 18.322], [10.05, 6.369, 17.182], [2.63, 5.381, 23.838], [0.97, 8.071, 19.661], [3.563, 2.536, 14.832], [5.861, 6.754, 19.54], [6.127, 3.941, 22.312], [6.13, 0.129, 23.845], [0.876, 1.274, 23.418], [7.876, 10.308, 22.024], [10.083, 1.04, 16.122], [9.546, 3.688, 20.197], [2.602, 9.153, 20.214], [0.455, 6.187, 19.3], [7.731, 8.047, 19.605], [9.553, 2.779, 17.095], [7.878, 6.53, 23.409], [4.375, 7.778, 21.831], [0.878, 10.31, 22.017], [4.631, 2.426, 18.76], [2.627, 2.571, 23.793], [7.873, 2.531, 21.833], [6.23, 1.295, 19.105], [9.663, 10.045, 17.4], [6.13, 7.82, 23.786], [7.877, 1.279, 23.417], [4.379, 10.306, 22.03], [2.628, 3.939, 22.317], [8.924, 1.348, 18.492], [7.319, 1.141, 15.769], [7.47, 2.693, 13.599], [9.353, 3.303, 15.174], [6.128, 9.192, 22.314], [9.627, 9.195, 22.303], [6.278, 0.115, 17.117], [4.47, 5.325, 19.712], [7.778, 9.425, 18.015], [4.379, 6.525, 23.413], [2.622, 7.823, 23.784], [9.62, 2.575, 23.795], [7.874, 7.78, 21.824], [0.818, 4.236, 19.51], [2.79, 4.047, 20.088], [9.629, 5.386, 23.836], [4.377, 5.054, 22.023], [9.674, 1.714, 12.304], [9.628, 7.826, 23.774], [4.384, 8.373, 19.678], [4.375, 2.527, 21.833], [2.627, 9.192, 22.309], [3.162, 6.788, 19.324], [4.849, 4.351, 18.02], [8.513, 5.829, 15.927], [6.168, 9.178, 20.241], [7.763, 2.59, 19.649], [9.629, 0.131, 23.834], [6.128, 5.379, 23.837], [9.608, 8.817, 20.15], [0.082, 4.43, 17.61], [6.786, 5.494, 17.092], [2.623, 0.129, 23.837], [4.66, 9.154, 17.868], [7.878, 5.058, 22.021], [0.88, 7.78, 21.82], [6.125, 2.572, 23.788], [9.626, 3.943, 22.317], [5.996, 3.742, 20.175], [1.037, 0.135, 18.464], [8.146, 4.592, 14.221], [8.913, 1.437, 14.393], [3.677, 2.791, 13.605], [6.295, 6.809, 12.746], [7.88, 2.627, 11.643], [4.244, 6.774, 12.578], [5.765, 2.563, 15.082], [2.884, 1.294, 18.946], [3.549, 5.157, 11.535], [1.117, 6.412, 16.006], [5.566, 9.436, 15.646], [4.99, 1.735, 16.952], [7.812, 3.682, 17.916], [3.091, 8.214, 15.921], [1.648, 1.235, 18.611], [4.524, 2.686, 11.229], [0.851, 8.129, 14.161], [2.857, 2.71, 12.659], [6.472, 4.364, 15.451], [0.166, 8.29, 17.815], [1.021, 2.362, 18.384]]}, "structure_after_r2SCAN": {"cell_angstrom": [10.5, 10.5, 29.0], "elements": "O Si O O O Si Si Si Si O O Si O O Si O O Si O O O Si O O O O O Si Si Si O O O O O Si O Si O Si O O O Si Si O O O Si Si O O Si O Si O O O O O O Si O O Si O O O O O O Si Hf O O Hf O Hf O Hf O O Hf O Hf O O O O O Hf Hf Hf O O Hf O O O Hf O Hf O Hf O O O O Hf Hf Hf Hf O Hf O O O Hf O O O O O Hf O Hf O O O O Hf O O O O Hf O O O O O Hf O O Sc Sc C O Sc Sc Sc O O O O O O O C Sc O O O O O", "tags": "000101101000011110101101111000110100010111000001100111101000011001010111222211211122221111112221221122221111221112222112212122111112211121222211111111111111111111111", "positions_angstrom": [[9.705, 2.914, 5.237], [5.353, 4.503, 6.648], [2.316, 9.972, 5.762], [6.482, 6.223, 9.893], [0.91, 6.389, 7.578], [2.03, 7.264, 14.702], [5.675, 10.422, 11.423], [0.956, 6.766, 5.978], [4.658, 8.366, 16.067], [6.154, 0.969, 7.843], [7.594, 1.298, 5.675], [10.492, 2.656, 8.388], [0.578, 3.699, 7.292], [6.508, 9.412, 12.377], [6.303, 4.705, 9.358], [1.873, 6.85, 10.289], [2.39, 10.034, 10.022], [9.18, 1.547, 6.014], [5.462, 9.931, 9.887], [6.654, 5.392, 6.269], [0.736, 4.835, 11.531], [2.845, 9.938, 11.595], [1.204, 1.643, 8.765], [1.554, 0.121, 12.355], [9.367, 8.907, 15.5], [6.238, 3.71, 10.59], [9.317, 6.056, 9.952], [7.882, 5.614, 7.274], [3.874, 9.891, 6.298], [2.011, 6.292, 8.763], [2.929, 6.362, 13.743], [7.916, 8.092, 10.712], [5.508, 2.968, 6.131], [5.486, 6.988, 16.317], [10.183, 0.298, 5.664], [0.75, 9.684, 6.227], [4.953, 0.424, 5.596], [7.308, 7.982, 12.255], [9.308, 1.839, 7.612], [2.117, 5.264, 10.82], [10.376, 10.457, 10.345], [4.874, 3.069, 13.137], [0.666, 5.363, 5.155], [6.073, 1.426, 6.278], [3.725, 6.947, 6.461], [9.153, 5.271, 6.43], [5.13, 4.514, 8.269], [2.096, 4.716, 9.264], [9.801, 4.73, 10.766], [10.303, 4.247, 5.971], [4.221, 5.457, 6.003], [9.85, 3.399, 9.744], [1.092, 0.059, 9.21], [9.69, 10.043, 13.146], [7.948, 6.925, 9.601], [3.804, 10.355, 7.863], [8.711, 4.479, 11.94], [2.442, 7.147, 5.525], [4.506, 8.368, 6.224], [0.769, 9.697, 7.861], [0.193, 8.203, 5.761], [9.8, 8.617, 13.978], [6.415, 1.328, 11.372], [7.91, 7.113, 7.925], [4.909, 0.551, 8.812], [3.411, 8.503, 11.991], [7.689, 4.542, 8.495], [4.25, 1.824, 9.507], [3.37, 6.848, 8.057], [4.161, 0.403, 11.929], [8.636, 7.743, 13.22], [0.0, 0.35, 11.93], [0.881, 6.565, 23.114], [0.872, 2.563, 21.546], [0.88, 5.088, 21.73], [4.379, 1.311, 23.127], [8.219, 6.628, 18.078], [10.055, 6.422, 16.917], [2.63, 5.414, 23.546], [1.014, 8.058, 19.389], [3.477, 2.691, 14.769], [5.851, 6.79, 19.225], [6.128, 3.974, 22.02], [6.131, 0.163, 23.553], [0.877, 1.308, 23.126], [7.877, 10.342, 21.732], [10.07, 1.034, 15.89], [9.549, 3.732, 19.916], [2.614, 9.202, 19.932], [0.456, 6.199, 19.03], [7.741, 8.093, 19.329], [9.567, 2.805, 16.844], [7.879, 6.564, 23.117], [4.375, 7.812, 21.539], [0.879, 10.343, 21.725], [4.633, 2.484, 18.517], [2.627, 2.605, 23.501], [7.874, 2.564, 21.541], [6.221, 1.336, 18.863], [9.681, 10.065, 17.188], [6.131, 7.854, 23.494], [7.878, 1.313, 23.125], [4.38, 10.339, 21.738], [2.629, 3.973, 22.025], [8.944, 1.376, 18.27], [7.322, 1.186, 15.605], [7.418, 2.716, 13.443], [9.345, 3.318, 14.948], [6.128, 9.226, 22.022], [9.628, 9.229, 22.011], [6.256, 0.144, 16.892], [4.458, 5.373, 19.434], [7.775, 9.46, 17.764], [4.379, 6.559, 23.122], [2.622, 7.857, 23.492], [9.621, 2.609, 23.503], [7.874, 7.814, 21.532], [0.817, 4.258, 19.22], [2.8, 4.077, 19.799], [9.63, 5.419, 23.544], [4.378, 5.088, 21.731], [9.656, 1.719, 12.189], [9.629, 7.86, 23.482], [4.377, 8.416, 19.374], [4.375, 2.56, 21.541], [2.627, 9.225, 22.017], [3.128, 6.832, 19.066], [4.859, 4.402, 17.754], [8.51, 5.864, 15.688], [6.153, 9.208, 19.952], [7.771, 2.617, 19.371], [9.63, 0.165, 23.542], [6.129, 5.413, 23.545], [9.619, 8.853, 19.865], [0.072, 4.471, 17.336], [6.787, 5.551, 16.864], [2.624, 0.162, 23.545], [4.604, 9.171, 17.556], [7.878, 5.092, 21.729], [0.881, 7.814, 21.528], [6.126, 2.605, 23.496], [9.627, 3.976, 22.026], [5.996, 3.794, 19.898], [1.074, 0.179, 18.17], [8.121, 4.62, 14.03], [8.878, 1.461, 14.207], [3.587, 2.846, 13.53], [6.257, 6.826, 12.634], [7.85, 2.635, 11.501], [4.234, 6.759, 12.367], [5.743, 2.61, 14.92], [2.897, 1.346, 18.68], [3.604, 5.033, 11.378], [1.135, 6.445, 15.768], [5.589, 9.497, 15.373], [4.967, 1.752, 16.73], [7.821, 3.707, 17.66], [3.136, 8.219, 15.514], [1.67, 1.28, 18.323], [4.436, 2.786, 11.143], [0.836, 8.094, 13.876], [2.755, 2.758, 12.595], [6.457, 4.408, 15.25], [0.222, 8.326, 17.576], [1.038, 2.403, 18.088]]}, "run_times": ["melt and quench of 2 cells with the learned potential PET-MAD, 64 runs (165 atoms): 2,082 to 5,912 s each on 4 vCPUs (AMD EPYC, Intel Xeon).", "r²SCAN relaxation, 128 runs (165 atoms): 123 to 1,053 s each on 16 vCPUs (AMD EPYC, Intel Xeon).", "HSE06 single point, 4 runs (165 atoms): 531 to 640 s each on 16 vCPUs (AMD EPYC, Intel Xeon)."]}